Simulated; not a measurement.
{"formula": "Ag4(SO4)Te", "space_group": "P2_13", "property": "band gap under pressure", "method": {"name": "r²SCAN, from cells of slightly less and more volume with the shape and atoms relaxed, at 0 K", "program": "dft", "known_error": "In our tests of r²SCAN on nine mostly stiff crystals without moments, the gap's dE/d ln V was on average 1.0 eV from the measured one and its dE/dP 7 meV per GPa, though a soft crystal's error per GPa can be many times that."}, "notes": ["The slopes leave out spin–orbit coupling, which can change them.", "The remaining notes are on the crystal's structure and ground state.", "r²SCAN puts Cu's and Ag's filled d levels too high, so such a compound's gap is typically 0.8 to 1.5 eV too narrow, and can close."], "caution": "The crystal's structure or ground state is in some doubt; see the notes after the results.", "structure": {"cell": {"a": 8.742}, "sites": [["Ag", "4a", -0.009, -0.009, -0.009], ["Ag", "12b", 0.0256, 0.0979, 0.2921], ["Te", "4a", 0.6789, 0.6789, 0.6789], ["S", "4a", 0.3735, 0.3735, 0.3735], ["O", "4a", 0.2767, 0.2767, 0.2767], ["O", "12b", 0.0397, 0.5129, 0.7797]], "relaxed_in": "r²SCAN", "starting_structure": "a calculated one from the Materials Project"}, "values": {"gap_slope_with_pressure_meV_per_GPa": 90.6, "gap_slope_with_log_volume_eV": -3.98, "least_direct_gap_slope_with_log_volume_eV": -3.11, "hydrostatic_bulk_modulus_GPa": 43.9}, "ground_state": {"method": "r²SCAN", "program": "dft", "energy_above_hull_meV_per_atom": 0, "band_gap_eV": 1.26, "band_gap_with_spin_orbit_eV": 1.21, "magnetic_order": "none"}, "notes_on_the_results": {"notes": ["With 2% less and more volume (steps of 0.02 in ln V), and the shape and atoms relaxed, the pressure changes by +0.94 and −0.81 GPa, which is a bulk modulus of 43.9 GPa.", "The r²SCAN gap changes by +78 meV when squeezed and by −81 meV when stretched, so dE/d ln V is −3.98 eV and dE/dP is 90.6 meV per GPa.", "The least direct gap changes by +58 meV when squeezed and by −66 meV when stretched, so its dE/d ln V is −3.11 eV and its dE/dP is 70.9 meV per GPa.", "The remaining notes are on the crystal's structure and ground state.", "The crystal's relaxation moved far from the starting structure."]}, "run_times": {"this_property": ["r²SCAN relaxation in a fixed cell, 3 runs (40 atoms, 54 k-points): from 39 s (3 steps) to 85 s (6 steps) on 16 vCPUs (AMD EPYC), summing to 3.2 min.", "r²SCAN single point with band energies, 3 runs (40 atoms, 3×3×3 k-mesh, bands at 8 k-points): 16 to 20 s each on 16 vCPUs (AMD EPYC), summing to 55 s.", "Together these used 67 vCPU-minutes."]}}